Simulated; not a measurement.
{"formula": "Ba2O(SO4)", "space_group": "C2/m", "property": "refractive index and optical absorption", "method": {"name": "r²SCAN by independent particles, moved to HSE06's gap, without excitons, local fields, phonons or spin–orbit coupling", "program": "dft", "known_error": "In our tests on 54 crystals with direct gaps over 1.2 eV, it missed the refractive index measured below the gap by 3% on average, while Abbe numbers were about a quarter too high, and absorption near the edge was often only half the measured."}, "notes": ["The remaining notes are on the crystal's structure and ground state.", "The gap in r²SCAN is typically 20 to 30% too narrow, by our tests."], "caution": "Some of these results are doubtful; see the notes after them.", "structure": {"cell": {"a": 14.367, "b": 5.845, "c": 7.504, "beta": 116.17}, "sites": [["Ba", "4i", 0.0224, 0, 0.2736], ["Ba", "4i", 0.3473, 0, 0.8906], ["S", "4i", 0.3315, 0, 0.3525], ["O", "4g", 0, 0.2479, 0], ["O", "4i", 0.221, 0, 0.3153], ["O", "4i", 0.3995, 0, 0.5679], ["O", "8j", 0.1489, 0.2918, 0.7412]], "relaxed_in": "r²SCAN", "starting_structure": "a calculated one from the Open Quantum Materials Database"}, "values": {"refractive_index_at_long_wavelengths": 1.71, "electronic_permittivity": 2.93, "refractive_index_at_589_nm": 1.73, "refractive_index_at_589_nm_by_polarisation": {"nearly perpendicular to the bc plane": 1.71, "along b": 1.73, "at 5° from c": 1.75}, "birefringence_at_long_wavelengths": 0.039, "birefringence_at_589_nm": 0.043, "abbe_number": 51, "onset_of_direct_absorption_at_1_per_μm_eV": 5.72, "onset_above_band_gap_eV": 0.77, "onset_of_direct_absorption_at_10_per_μm_eV": 6.4, "direct_absorption_at_589_nm_per_μm": 0, "efficiency_of_an_ideal_solar_cell_0.5_μm_thick_by_direct_absorption_percent": 0.0}, "ground_state": {"method": "r²SCAN", "program": "dft", "energy_above_hull_meV_per_atom": 28, "magnetic_order": "none"}, "notes_on_the_results": {"notes": ["Every transition is moved up by 0.94 eV, which makes the least direct gap 4.98 eV, as in HSE06. The band gap in HSE06 is 4.95 eV, and without phonons nothing is absorbed between the two.", "The transition across r²SCAN's least direct gap, at Γ, is weak: its Kane energy 2|p|²/m is 0.27 eV, as a mean over polarisations. The first transition at that point whose mean Kane energy is 1 eV or more lies 2.66 eV higher.", "Direct absorption that is under 1 per μm, but can still matter in a thick piece, begins at the least direct gap of 4.98 eV.", "Some polarisation reaches 1 per μm at 5.13 eV, but from 5.45 to 5.63 eV none does, and only at 5.78 eV do they all. The first polarisation lies along b and the last along b, 0° apart. In between, the strongest absorption falls back to 0.83 per μm, at 5.55 eV.", "Up to 12 eV, the mean ε₂, smoothed, has peaks of 1.8 at 7.3 eV, 2.6 at 8.4 eV and 3.3 at 10.2 eV.", "A weaker band lies below the main absorption, and the onset at 1 per μm may be either's.", "The onsets share the error of HSE06's gap. In our tests on crystals other than halides to which it gave 4 to 6 eV, HSE06 missed 14 measured band gaps by 0.4 eV on average, nearly always too narrow, and 28 edges of absorption by as much, either way."]}, "run_times": {"this_property": ["HSE06 single point with band energies (16 atoms, 30 k-points, bands at 5 k-points): 18 s on 16 vCPUs (AMD EPYC).", "r²SCAN single point with independent-particle optics, 2 runs (16 atoms, 60 k-points): 21 s (1 k-point for the optics, 51 empty bands) and 10 min (77 empty bands) on 4 vCPUs (AMD EPYC).", "Together these used 48 vCPU-minutes."]}}